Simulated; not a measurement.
{"formula": "P2S7", "space_group": "P2_1/c", "property": "point defect", "of": {"defect": "N on S's site", "site": ["S", "4e", 0.0325, 0.6461, 0.8224]}, "method": {"name": "r²SCAN+rVV10 supercell at one k-point, searched from several starting structures in PBEsol, corrected for its size, and set against HSE06's band edges", "program": "VASP 6.6.1, with our DFT code for the band edges and the permittivity, and pydefect 0.10.1 for the correction", "known_error": "Twenty-four acceptors' levels were 0.26 eV from measured ones on average, and mostly too deep; formation energies were 0.5 eV off for Schottky and Frenkel pairs, nearly all in halides, and a like calculation of neutral oxygen vacancies was 0.8 eV off."}, "notes": ["N₂ is taken as no richer than at 1000 K and 1 bar, and all else is at 0 K.", "The remaining notes are on the crystal's structure and ground state.", "The gap in r²SCAN+rVV10 is typically 20 to 30% too narrow, by our tests."], "caution": "Some of these results are doubtful; see the notes after them.", "values": {"host_band_gap_eV": 2.96, "stable_charges": [1, -1], "transition_levels": [{"charges": "+1/-1", "above_valence_band_eV": 0.93, "below_conduction_band_eV": 2.03}], "formation_energy_with_fermi_level_at_valence_band_top_eV": {"+1": 1.37, "0": 2.46, "-1": 3.23}, "formation_energy_with_fermi_level_in_mid_gap_eV": 1.75, "growth_for_these_energies": {"favours_the_defect": "most", "chemical_potentials_from_elements_at_0_K_eV": {"N": -1.03, "S": -0.04}, "in_equilibrium_with": ["N₂ gas at 1000 K and 1 bar", "solid P₄S₁₀ from the Materials Project"]}}, "structure": {"cell": {"a": 6.506, "b": 10.755, "c": 12.64, "beta": 93.64}, "sites": [["P", "4e", 0.02, 0.1824, 0.1005], ["P", "4e", 0.3432, 0.7059, 0.8197], ["S", "4e", 0.0325, 0.6461, 0.8224], ["S", "4e", 0.0766, 0.2204, 0.9414], ["S", "4e", 0.1533, 0.6571, 0.1058], ["S", "4e", 0.2336, 0.0708, 0.1548], ["S", "4e", 0.2875, 0.6205, 0.3942], ["S", "4e", 0.404, 0.7404, 0.6605], ["S", "4e", 0.4476, 0.0969, 0.6187]], "relaxed_in": "r²SCAN+rVV10", "starting_structure": "a calculated one from the Materials Project"}, "ground_state": {"method": "r²SCAN+rVV10", "program": "our DFT code", "energy_above_hull_meV_per_atom": 0, "magnetic_order": "none"}, "notes_on_the_results": {"notes": ["Charges from +1 to −1 were calculated, in a supercell of 72 atoms whose images lie 12.6 Å apart. There, at one mean-value k-point, away from Γ, VASP relaxed twelve defect structures with PBEsol, and then, with r²SCAN+rVV10, the best at each charge that the defect held. A relaxation stops, often at its first step in the second functional, once it is predicted to gain under 4 meV more in the first or 8 meV in the second, and that gain is counted. One that runs out of steps may have up to 50 meV left. The size correction (after Kumagai and Oba) uses a static permittivity of 4.6 to 6.9 by axis. Of three sites it is on the one that is lowest at a charge of −1, by 0.43 and 1.55 eV in PBEsol. Its other charges were started only there, and on another site its levels may differ. Of the seven sites that S has, only three were calculated.", "Aligned by the mean electrostatic potential, HSE06's valence-band top lies 0.37 eV below r²SCAN+rVV10's, and its conduction-band bottom 0.34 eV above r²SCAN+rVV10's, whose gap is 2.26 eV with the supercell's settings. Unless it is said below, a deep level stays put while those edges move, so its depth changes by that edge's shift.", "The level (+1/−1) takes more than one electron at once (negative U), and there the charge 0 lies 0.16 eV higher.", "At a charge of −1, it has 2 P at 1.63 Å, where S had 2 P at 2.12 Å, and lies 0.6 Å off the site. At a charge of +1, it has 2 P at 1.54 to 1.60 Å, where S had 2 P at 2.12 Å, and lies 1.4 Å off the site, and one S atom has moved 1.4 Å away from the defect's site.", "The following capture's numbers are only for information, and aren't settled, since its level may in truth be shallow. At a charge of 0 the defect can capture an electron from the conduction-band bottom, which frees 2.19 eV. The atoms then move, by 2.2 amu^½ Å in mass-weighted distance, and give 0.15 eV to phonons, so the emission peaks at 2.04 eV. Of that relaxation, 0.05 eV is the correction for the cell's size, mostly for the ions' polarisation beyond it. The motion and its forces are only those within the cell. By the forces that set off that motion, the phonons' mean energy is 46 meV, and so the Huang–Rhys factor is 3.3. That makes the band 0.20 eV wide at half its height in the cold, and 0.24 eV at 300 K. The two states' parabolas cross 6.7 eV up, which is the classical barrier to capture without light. Any error in HSE06's gap passes into these energies. This capture is at the level (0/−1), 0.77 eV above the valence-band top and 2.19 eV below the conduction-band bottom. That isn't among the levels above, since the state at a charge of 0 misses being stable by 0.16 eV where it comes nearest. In that state, with one unpaired electron and 58% of the atoms' spin on two S and one N, it has 2 P at 1.63 Å, where S had 2 P at 2.12 Å, and lies 0.6 Å off the site.", "Only the nearest neighbours are listed, so longer bonds may be left out. HSE06 often makes so wide a gap too narrow, by a few tenths of an eV or, in the widest, by over 2 eV, so levels may lie further from one edge or both than is given, and one just inside the true gap may be missed. The edges' error also passes into the formation energies of charged states, and of those with a shallow or localised carrier."]}, "run_times": {"this_property": ["Our DFT code, r²SCAN single point (36 atoms, 12 k-points): 14 s on 4 vCPUs (AMD EPYC).", "Our DFT code, r²SCAN single point (36 atoms, 54 k-points): 11 s on 16 vCPUs (AMD EPYC).", "Our DFT code, r²SCAN single point with band energies, 3 runs (36 atoms, 12 k-points): from 10 s (bands at 9 k-points) to 25 s (bands at 61 k-points) on 16 vCPUs (AMD EPYC), summing to 51 s.", "Our DFT code, HSE06 single point with band energies (36 atoms, 8 k-points, bands at 2 k-points): 2.9 min on 32 vCPUs (AMD EPYC).", "Our DFT code, r²SCAN single point with band energies (36 atoms, 24 k-points, bands at 4 k-points): 12 s on 16 vCPUs (AMD EPYC).", "Our DFT code, r²SCAN DFPT Γ-point phonons, permittivity and Born charges with their ground state (36 atoms, 24 k-points, further k-points of its own for the field's response): 3.0 min on 16 vCPUs (AMD EPYC).", "pydefect, finite-size charge corrections, 13 runs: 2 to 3 s each on 4 vCPUs (AMD EPYC), summing to 36 s.", "Its runs, timed or not, include those on the perfect crystal, and any on an element, but not those behind its hull of competing phases."]}}